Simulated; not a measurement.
{"formula": "V3W4Cr", "space_group": "P4/mmm", "property": "orbital make-up of the electronic states", "method": {"name": "r²SCAN, with Löwdin's projections of the states", "program": "our DFT code", "known_error": "In our tests on 61 crystals, our DFT code and VASP agreed within 0.05 eV on a centre and 1 point on a share nine times in ten, but another choice of orbitals often changes a share by 10 to 60% of itself, and typically moves a centre by 0.1 eV, or by 0.3 for an early metal's d and 0.7 for a metal's p."}, "notes": ["Our DFT code projects the states on free atoms' orbitals, made orthogonal by Löwdin's method, and our own script averages over energy, so counts and shares are approximate.", "A shell's centre is the mean energy of the middle 80% of its filled states, over all its element's atoms, and its marks are the means around their 10% and 90% points. Its count includes its share of the bonds, so a formally empty shell has one too.", "Energies are from the Fermi level, and states are counted down to −17 eV. A shell may have gaps between its marks, so its centre is a mean and needn't be a level. Weight in a distant band can pull a mark far out, and the centre too.", "Densities of states are of both spins, and are converged to about 5%, except beside narrow peaks and in dips. Those at the Fermi level are averaged over about 0.1 eV, so beside a steep edge they take in its tail.", "The rest of the states lies in shells that aren't named, such as most elements' outer s, or in no orbital, as between the atoms. Most metals' empty p shells aren't projected on, so their neighbours' counts and shares take in part of that weight.", "These states are calculated without spin–orbit coupling, which would split W 5d.", "The remaining notes are on the crystal's structure and ground state.", "r²SCAN puts the magnetic metals Cr, Fe and Co too low in energy beside many of their compounds, so one that has been made can seem unstable, most of all where that element is among its competing phases."], "values": {"filled_shells": {"V 3d": {"electrons_per_atom": 3.9, "centre_eV": -1.69, "lower_mark_eV": -3.8, "upper_mark_eV": -0.4}, "W 5d": {"electrons_per_atom": 5.0, "centre_eV": -2.38, "lower_mark_eV": -4.3, "upper_mark_eV": -0.7}, "Cr 3d": {"electrons_per_atom": 5.2, "centre_eV": -2.02, "lower_mark_eV": -4.1, "upper_mark_eV": -0.7}}, "states_at_the_fermi_level_per_eV_per_atom": 0.51, "mean_states_per_eV_per_atom_in_ranges_from_the_fermi_level": {"−1.5 to 0 eV": 1.31, "−0.3 to 0 eV": 0.74, "0 to 0.3 eV": 0.46, "0 to 1.5 eV": 0.56}, "shares_at_the_fermi_level_percent": {"V 3d": 39, "W 5d": 32, "Cr 3d": 9, "the rest": 20}, "states_at_the_fermi_level_per_eV_per_atom_of_its_element": {"V 3d": 0.53, "W 5d": 0.33, "Cr 3d": 0.36}}, "structure": {"cell": {"a": 3.049, "c": 12.236}, "sites": [["V", "1a", 0, 0, 0], ["V", "2g", 0, 0, 0.2513], ["W", "2h", 0.5, 0.5, 0.1265], ["W", "2h", 0.5, 0.5, 0.3786], ["Cr", "1b", 0, 0, 0.5]], "relaxed_in": "r²SCAN", "starting_structure": "a calculated one from the Alexandria database"}, "ground_state": {"method": "r²SCAN", "program": "our DFT code", "energy_above_hull_meV_per_atom": 42, "magnetic_order": "none"}, "notes_on_the_results": {"notes": ["Within 1.5 eV of the Fermi level the density of states, per eV and atom and averaged over about 0.1 eV, is highest (1.77) at −0.85 eV. It stays above half of that from −2.68 to −0.23 eV, which reaches beyond those 1.5 eV. Within 1.5 eV of the Fermi level it is lowest (0.36) at +0.40 eV."]}, "run_times": {"this_property": ["Our DFT code, r²SCAN single point with density of states (8 atoms, 432 k-points, 2,646-point k-mesh for the density of states): 16 s on 16 vCPUs (Intel Xeon)."]}}